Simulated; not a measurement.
{"material": "amorphous Al₄₀Si₃₀Y₃₀ oxide", "nominal_atomic_percent": {"Al": 15.09, "O": 62.26, "Si": 11.32, "Y": 11.32}, "how_its_cells_were_made": "The learned potential PET-MAD-S 1.6 cooled 6 melts of about 98 atoms (starting temperature 3700 to 4100 K) at 82 to 91 K/ps, with its pressure corrected to DFT's, to 45% of their starting temperature, and then to 300 K in a few ps. VASP, in r²SCAN+rVV10 without spin, then relaxed each glass's atoms and volume at 0 K. Springs kept the hot anions from pairing. So fast a quench leaves more disorder than a real glass has, and the composition may really crystallise or unmix.", "cell": "Number 6 of 6. One cell's values scatter about the glass's.", "atoms_in_the_cell": {"Al": 15, "O": 61, "Si": 11, "Y": 11}, "structure": {"method": "A learned potential's quench, last relaxed in r²SCAN+rVV10 by our DFT code.", "cubic_cell_side_angstrom": 10.537, "positions_angstrom": {"Al": [[8.91, 10.46, 3.41], [2.74, 2.86, 1.75], [4.4, 5.73, 5.26], [6.21, 0.02, 3.31], [0.12, 1.43, 1.35], [2.18, 8.81, 6.99], [2.31, 9.58, 1.91], [7.0, 5.01, 3.02], [8.54, 2.21, 4.73], [4.66, 5.33, 0.66], [9.15, 10.39, 0.06], [2.44, 1.95, 6.93], [5.3, 1.63, 1.29], [7.24, 7.04, 5.14], [5.11, 9.15, 0.23]], "O": [[3.75, 8.76, 6.19], [5.26, 9.74, 4.53], [3.96, 4.96, 6.82], [0.18, 4.23, 3.98], [1.44, 0.52, 2.12], [1.85, 4.9, 9.63], [6.69, 9.17, 7.36], [4.65, 8.04, 9.35], [6.53, 1.68, 7.92], [0.14, 0.63, 10.21], [0.9, 9.14, 5.87], [8.34, 5.69, 5.47], [2.88, 9.31, 3.56], [3.69, 1.78, 0.8], [10.23, 9.29, 3.52], [1.79, 7.1, 7.32], [9.91, 1.23, 4.29], [9.19, 0.36, 1.71], [1.68, 3.21, 5.95], [6.19, 4.92, 1.48], [2.62, 5.12, 4.53], [1.18, 1.95, 8.12], [5.6, 10.48, 1.65], [8.62, 5.01, 2.24], [5.83, 6.65, 6.05], [3.48, 4.41, 1.67], [5.37, 4.63, 4.12], [5.54, 10.52, 9.62], [5.39, 2.03, 3.04], [0.18, 7.2, 9.71], [9.79, 2.78, 2.03], [1.37, 2.74, 0.57], [8.32, 8.41, 5.46], [9.83, 3.8, 9.83], [8.92, 3.04, 6.24], [7.4, 3.41, 3.98], [0.39, 6.83, 3.64], [4.06, 7.15, 4.13], [9.0, 0.06, 7.03], [8.18, 0.99, 9.7], [7.02, 6.82, 3.37], [7.51, 9.32, 3.01], [9.09, 7.96, 7.71], [3.63, 6.76, 0.88], [10.19, 5.21, 7.06], [1.21, 8.17, 1.63], [6.33, 8.01, 1.03], [2.23, 2.66, 3.43], [2.91, 0.68, 5.89], [3.3, 9.51, 0.52], [6.28, 2.39, 10.53], [8.64, 8.92, 10.02], [0.58, 5.0, 1.44], [7.5, 0.83, 4.24], [5.41, 2.42, 5.69], [8.02, 6.5, 9.57], [7.53, 4.53, 7.8], [3.8, 1.98, 8.05], [2.31, 9.58, 8.53], [9.02, 7.64, 1.84], [5.4, 5.08, 9.55]], "Si": [[6.6, 1.17, 9.44], [10.42, 7.97, 2.62], [1.7, 3.79, 4.45], [9.23, 7.58, 9.36], [0.72, 4.16, 10.51], [10.02, 4.28, 2.49], [8.71, 4.63, 6.67], [7.43, 7.94, 2.17], [5.78, 3.03, 4.27], [8.24, 9.2, 6.94], [4.0, 8.7, 4.59]], "Y": [[5.05, 0.26, 6.78], [1.29, 0.26, 4.47], [7.67, 4.55, 10.38], [2.41, 0.86, 9.71], [5.36, 3.6, 7.79], [10.39, 7.23, 5.84], [1.82, 4.99, 7.5], [6.09, 7.04, 8.32], [9.61, 1.79, 8.16], [2.37, 7.69, 9.81], [2.45, 6.26, 2.59]]}}, "density": {"method": "The volume that VASP's r²SCAN+rVV10 gave after the learned potential's quench.", "known_error": "It was 4% from the measured density (root mean square) in 45 oxide glasses and dense films.", "g_per_cm3": 3.79}, "thermal_conductivity": {"method": "Calculated by the harmonic theory of Allen and Feldman, in r²SCAN+rVV10 without spin, by our plane-wave PAW DFT code. That relaxed the cell's atoms again at its volume, to 0.003 eV/Å, and found its force constants by perturbation theory, at 500 eV and Γ. They were interpolated to 4×4×4 wavevectors, with the long-ranged forces of the Born charges. A mode's diffusivity sums its couplings to the others by the heat flux, and we gave that sum's delta function a Gaussian's standard deviation of 1.4 meV, which is four spacings of the lower half of the modes. The modes have Bose–Einstein statistics, and the structure is frozen at every temperature. Anharmonicity, the long free paths of sound waves, any electrons' heat and a film's interfaces are left out.", "known_error": "It usually reads low, and it failed its check on films. For about 55 bulk oxide glasses at room temperature, it gave a median 0.8 of the measured value, and 0.65 to 1.1 for eight in ten. About a quarter of those were measured as diffusivities, which we multiplied by our own heat capacities. For 19 oxide and nitride films the median was 0.8 too, but that range was 0.5 to 1.6, and it predicted the changes between one laboratory's films no better than assuming none. In–Zn and In–Ga–Zn oxides read 0.45 to 0.75, and no oxide of Hf or Zr could be checked. Other temperatures are nearly unchecked, and the cold values can be much lower still, as Si₃N₄'s was at 100 K.", "at_300_k_w_per_m_k": 0.966, "along_x_y_and_z_at_300_k_w_per_m_k": [1.0, 1.0, 0.894], "by_temperature_w_per_m_k": {"100 K": 0.45, "150 K": 0.65, "200 K": 0.792, "250 K": 0.893, "300 K": 0.966, "400 K": 1.06, "500 K": 1.12, "600 K": 1.15}}, "dielectric_response": {"method": "Perturbation theory in r²SCAN+rVV10 by our DFT code, on a shifted 2×2×2 mesh, with the ions' part from the harmonic modes at Γ. One soft mode can dominate that part in a cell.", "known_error": "These weren't themselves checked against measurements. In 356 oxide cells both constants were a median 2% above those of a method in VASP, whose static constant erred by about 25% against measured oxides. That one was 1.6 to 1.8 times too high for five of nine films with much La or Zr, and only 0.4 to 0.6 of the four highest measured constants, those of Nb₂O₅, SrTa₂O₆, LaLuO₃ and a bismuth borate.", "electronic_dielectric_constant": 3.08, "static_dielectric_constant": 10.5, "mean_born_charges_e": {"Al": 2.8, "O": -1.93, "Si": 3.22, "Y": 3.7}}, "run_times": ["r²SCAN+rVV10 relaxation, perturbation theory with a field and Allen–Feldman sums in our DFT code (98 atoms): 361 s on 16 vCPUs (AMD EPYC)."]}